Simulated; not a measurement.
{"formula": "BaAg2", "space_group": "P6/mmm", "property": "vacancy", "of": {"defect": "Ag vacancy", "charge": 0}, "method": {"name": "r²SCAN supercell, relaxed in a fixed cell", "program": "dft", "known_error": "In 25 pure metals the vacancy's energy was 0.3 eV from the measured one on average and up to 1.1 eV off; no alloy or metallic compound was checked, and of magnetic compounds only two oxides, whose O vacancies were 0.3 and 0.9 eV too high."}, "notes": ["It is in a supercell of 48 atoms that repeats every 9.7 Å.", "In the compound the chemical potential of Ag is at most its element's, and wherever it is lower, the vacancy costs less by as much."], "caution": "The crystal's structure or ground state is in some doubt; see the notes after the results.", "structure": {"cell": {"a": 4.859, "c": 4.363}, "sites": [["Ba", "1a", 0, 0, 0], ["Ag", "2d", "1/3", "2/3", 0.5]], "relaxed_in": "r²SCAN", "starting_structure": "a measured one from the Crystallography Open Database"}, "values": {"formation_energy_with_its_atom_put_in_its_element_eV": 0.65, "the_same_with_no_atom_moved_eV": 0.66, "element_as": "fcc Ag (space group Fm-3m)", "change_of_net_moment_muB": 0.0}, "ground_state": {"method": "r²SCAN", "program": "dft", "energy_above_hull_meV_per_atom": 0, "magnetic_order": "none"}, "notes_on_the_results": {"notes": ["Relaxing moves the nearest atoms: 3 Ag by 0.02 Å outwards.", "A learned potential (PET-OMat) gave DFT its first guess, and found no other low minimum by pushing the atoms around this vacancy.", "The remaining notes are on the crystal's structure and ground state.", "The crystal's relaxation moved far from the starting structure.", "Its volume ends 6% larger than in the measured structure from which it began, which is beyond the usual error.", "The crystal's relaxation began in space group Imma with 6 atoms in the primitive cell, and ended within 0.03 Å of the higher symmetry of space group P6/mmm."]}, "run_times": {"this_property": ["The learned potential PET-OMat, relaxations of a supercell with a vacancy (47 atoms, 1 defect position): 21 s on 16 vCPUs (Intel Xeon).", "r²SCAN relaxation in a fixed cell, 2 runs (18 k-points, 3 steps): 36 s (47 atoms) and 75 s (48 atoms) on 16 vCPUs (Intel Xeon).", "r²SCAN single point, 4 runs (47 atoms): from 36 s (18 k-points) to 2.9 min (144 k-points) on 16 vCPUs (Intel Xeon), summing to 6.5 min.", "r²SCAN single point, 2 runs (3 atoms): 8 s (288 k-points) and 21 s (2,304 k-points) on 4 vCPUs (Intel Xeon).", "Together these used 2.4 vCPU-hours.", "Its runs, timed or not, include those on the perfect crystal, but not any shared ones behind its element's energy."]}}